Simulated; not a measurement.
{"fragment": "RuCl2(CO)3", "formula": "RuC3O3Cl2", "covered_by": "Al*, 24 in the cell, or 14.9 a nm²", "face": "RuAl(100)", "about": "Part of a network of reactions for the thermal atomic layer deposition of RuAl on itself. The slab was cut from the crystal at rev-vdW-DF2's lattice (a = 2.993 Å), and is 8.8 Å thick, with its lowest 57% of atoms held and Al outermost. In rev-vdW-DF2 it had the lowest surface energy of 8 endings of 5 low-index faces that aren't polar, each in its smallest cell, at chemical potentials midway between those of the film's equilibria with its two neighbouring solids. In rev-vdW-DF2's tests of this slab with Cl, CO and an adatom, a finer k-mesh than the energies' moved an energy of adsorption by up to 0.02 eV (0.9%), a wider cell (where the site was the same) by 0.02 eV (0.9%), and more held layers by 0.02 eV (1.2%), where the percentages are of those energies' mean size.", "method": "Plane-wave PAW DFT in our DFT code. rev-vdW-DF2 made the structures and vibrations, from starts that learned potentials proposed, and r²SCAN+rVV10, optB88-vdW and RPBE are single points on those structures. optB88-vdW is close kin to rev-vdW-DF2, so their agreement shows little. RPBE has no dispersion, so it binds large fragments too weakly, to the slab and to each other. A star marks what is adsorbed. Energies are electronic, with no zero-point energy unless they say so. PET-MAD ran with D3 dispersion. The slab is Al72Ru54, with its lowest 72 atoms held, in a cell of 1.61 nm² by 30 Å, with a dipole correction. Its k-mesh is 2×2 shifted for structures and 3×3 for energies, which are extrapolated from a Gaussian smearing of 0.2 eV. Each energy had a search for lower electronic states. rev-vdW-DF2's also tested for a magnet, and the other methods have spin only where it found one. In a bond or a structure the slab's atoms are marked (s) and the layer's (l), and z is from the slab's highest atom under the layer alone. Atoms count as bonded within 1.22 times the sum of their covalent radii plus 0.1 Å, and hollows of different stacking aren't told apart. Wavenumbers are with the slab held still, so by the reduced mass the stretch of a bond to one of its atoms is too low, by up to about half where that atom is much the lighter. The layer is held still too, so the stretch of a heavy atom's bond to one of its light atoms can be several times too low. The layer serves as the surface. Its atoms stay near their places in the lowest arrangement found in which all touch the slab, and none of the slab's moves by over about 1.8 Å. Each energy is taken against that layer alone. Whatever the equation names is added to the whole layer. Whether such a layer would form, or last at a process's temperature, isn't tested here.", "the_layer_alone_in_rev-vdW-DF2": {"copies_by_their_bonds": {"Al to 4 Al and 1 Ru": 12, "Al to 4 Al": 6, "no bond to the slab": 6}, "contacts_of_bonding_length_between_copies": {"Al–Al": 60}}, "known_errors": ["Against 9 binding energies of H, O and small molecules on Ru, Rh and Ir, derived from measurements, the mean absolute error was 0.33 eV (29% of the mean size) in rev-vdW-DF2, 0.49 (43%) in r²SCAN+rVV10, 0.33 (29%) in optB88-vdW and 0.29 (25%) in RPBE. In rev-vdW-DF2, all of them were too strong. RPBE's error is mostly that of NH₃ and two alkanes, which it binds too weakly or not at all. In rev-vdW-DF2, 7 differences between them of over 0.2 eV (0.61 on average) were 25% off, and 100% had the right sign. So rev-vdW-DF2 missed our pass mark (0.2 eV and 25%, with differences under 50% off and 85% right in sign). Trends between faces are barely tested. No measured case had a halogen, a precursor or a large ligand, or was on Mo or a compound.", "In all 26 whole reactions that were checked against tabulated enthalpies (of metal halides, carbonyls and RuO₄), all four methods put the way from the gaseous precursor to the film too far uphill, by a mean 1.6 to 1.9 eV a molecule (47% to 57% of the mean size). Their spread doesn't show this error, and how it's shared among the steps is unknown.", "That check is of clean faces. Among spectators only two values were checked, water's binding among O on Ru and CO's barrier to burning among O on Rh (with 0.44 of a layer, against the measured 0.5), and the mean absolute error was 0.18 eV (20% of the mean size) in rev-vdW-DF2, 0.33 (37%) in r²SCAN+rVV10, 0.18 (21%) in optB88-vdW and 0.27 (30%) in RPBE. These are too few for a pass.", "A lower arrangement may exist. A fragment that is no step's reactant has seldom had such a start.", "Of 161 random states and tops on covered faces, a search twice as long from another seed found one lower by over 0.1 eV for 29 (18%), by 1.12 eV at most, and only a higher one for 25. It found one for 1 of the 2 that had none.", "In 14 random cases with no spin in the narrower cells, VASP's r²SCAN+rVV10 gave the saddles' heights over their two ends within 0.008 eV of this program's on average (1.0% of their mean size), and 0.04 eV at worst."], "search": "The learned potential PET-MAD relaxed 112 starts, and then 96 changes to the lowest. The starts brought the free molecule down onto the layer, and as that could bond its centre to the surface, 72 more were docked. Another learned potential relaxed the lowest again, with more starts. DFT relaxed 3 of the proposed structures.", "reaction": "RuCl2(CO)3(g) → RuCl2(CO)3*", "its_energy_eV": {"covered": {"rev-vdW-DF2": -4.17, "r²SCAN+rVV10": -4.61, "optB88-vdW": -4.47, "RPBE": -1.64, "range": "2.97 eV, 80% of their mean size (0.44 eV without RPBE)", "signs": "agree"}, "clean": {"rev-vdW-DF2": -4.45, "r²SCAN+rVV10": -4.58, "optB88-vdW": -4.62, "RPBE": -3.24}}, "rise_from_the_clean_face_eV": {"rev-vdW-DF2": 0.28, "r²SCAN+rVV10": -0.03, "optB88-vdW": 0.14, "RPBE": 1.6, "range": "1.63 eV, 318% of their mean size (0.31 eV without RPBE)", "signs": "too near zero to tell"}, "in_rev-vdW-DF2": {"bonded": "Ru to 4 Al; C to 3 Al (×2); O to 2 Al (×2); Cl to 1 Al (×2)", "bonded_on_the_clean_face": "Ru to 1 Al; O to 1 Al; Cl to 1 Al (×2)", "bonds_to_the_slab_Å": {"Ru1–Al(l)": [2.41, 2.52, 2.68, 2.95], "C2–Al(l)": [2.02, 2.16], "C2–Al(s)": [2.27], "O3–Al(l)": [1.82, 1.88], "C6–Al(l)": [2.04, 2.06], "C6–Al(s)": [2.18], "O7–Al(l)": [1.84, 1.88], "Cl8–Al(l)": [2.24], "Cl9–Al(l)": [2.21]}, "own_bonds_Å": {"Ru1–C2": 2.15, "C2–O3": 1.49, "Ru1–C4": 1.88, "C4–O5": 1.16, "Ru1–C6": 2.35, "C6–O7": 1.51, "Ru1–Cl8": 2.62, "Ru1–Cl9": 2.83}, "bader_charge_e": -7.69, "bader_charges_e": {"Ru1": -0.39, "C2": -1.22, "O3": -1.42, "C4": 0.8, "O5": -1.11, "C6": -1.47, "O7": -1.41, "Cl8": -0.73, "Cl9": -0.74}, "work_function_eV": {"the_layer_alone": 4.27, "with_it": 4.75}, "structure_Å": "Ru1 0.00 0.00 3.71; C2 0.49 1.41 2.16; O3 -0.46 2.52 2.46; C4 1.18 0.61 5.05; O5 1.79 1.07 5.92; C6 -1.71 -0.21 2.12; O7 -2.73 -1.25 2.53; Cl8 -0.74 -1.97 5.27; Cl9 -2.15 1.47 4.82; Al(l) 0.18 -0.57 1.38; Al(l) -2.14 1.71 2.63; Al(l) 0.20 -2.65 3.34; Al(l) 2.35 -0.63 3.07; Al(s) 0.23 1.58 -0.08; Al(l) 2.41 1.75 1.66; Al(l) 0.23 3.99 1.63; Al(s) -1.90 -0.36 -0.04; Al(l) -1.96 -2.72 1.65; Al(l) -4.24 -0.60 1.71"}, "notes": ["Some of the clean face's values are from a cell of another width."], "doubts": ["Some of these results are doubtful; see the notes after them."], "notes_on_the_results": {"doubts": ["RuCl2(CO)3* moves an atom of the slab or the layer by 0.92 Å, so it doesn't simply lie on the face as that was cut.", "On PET-MAD 23 of 112 starts of RuCl2(CO)3* broke up, so it may split as it lands. Its state is only the lowest that stayed whole.", "In rev-vdW-DF2 2 of 5 starts of RuCl2(CO)3* on the clean face didn't stay as they were. The lowest of those became Ru(CO)3* + 2 Cl*, 1.53 eV below the given state, which may be short-lived.", "On PET-MAD 28 of 112 starts of RuCl2(CO)3* on the clean face broke up, so it may split as it lands. Its state is only the lowest that stayed whole.", "The layer itself may not last. In rev-vdW-DF2 a structure of it in which a copy rose out of contact with the slab lay 0.27 eV lower, and was set aside."]}, "run_times": ["a search for a fragment's layers with the learned potential PET-MAD (162 atoms): 1,801 s on 16 vCPUs (AMD EPYC).", "anneals by molecular dynamics, and relaxations with a learned potential, and not DFT (150 atoms): 136 s on one shared H100.", "relaxations with a learned potential, and not DFT, 2 runs (150 to 159 atoms): 1 to 36 s each on one shared H100.", "rev-vdW-DF2 relaxation of a slab in our DFT code, 8 runs (150 to 159 atoms): 68 to 667 s each on 16 vCPUs (AMD EPYC, Intel Xeon).", "rev-vdW-DF2 single point on a slab in our DFT code, with a search for lower electronic states, 4 runs (150 to 159 atoms): 82 to 552 s each on 16 vCPUs (AMD EPYC, Intel Xeon).", "a search for a fragment's poses with the learned potential PET-MAD (159 atoms): 2,052 s on 16 vCPUs (AMD EPYC).", "r²SCAN+rVV10 single point on a slab in our DFT code, with a search for lower electronic states, 2 runs (150 to 159 atoms): 655 to 896 s each on 16 vCPUs (Intel Xeon).", "optB88-vdW single point on a slab in our DFT code, with a search for lower electronic states, 2 runs (150 to 159 atoms): 131 to 132 s each on 16 vCPUs (AMD EPYC).", "RPBE single point on a slab in our DFT code, with a search for lower electronic states, 2 runs (150 to 159 atoms): 72 to 90 s each on 16 vCPUs (AMD EPYC, Intel Xeon).", "rev-vdW-DF2 force constants of an adsorbate by finite differences in our DFT code, 2 runs (159 atoms): 820 to 2,100 s each on 16 vCPUs (AMD EPYC, Intel Xeon)."]}